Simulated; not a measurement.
{"formula": "TiTaC", "space_group": "C2/m", "property": "electric field gradients and quadrupole couplings", "method": {"name": "r²SCAN", "program": "dft", "known_error": "In our tests on 74 crystals, 83 quadrupole couplings of various elements lay typically 10% from the measured ones, and within 25% four times in five, though small ones can be far off."}, "notes": ["The gradients are for atoms at rest. Vzz is the tensor's principal value of largest size. A coupling is the size of eQVzz/h, for the isotope's tabulated quadrupole moment Q (Stone, IAEA, INDC(NDS)-0833, 2021).", "Spin–orbit coupling is left out, which can move the gradients at and beside Ta. In our tests it moved some heavy elements' by next to nothing, and Bi's in Bi₂Se₃ by over half."], "caution": "Some of these results are doubtful; see the notes after them.", "values": {"sites": {"Ti": {"Vzz_1e21_V_per_m2": 1.52, "asymmetry": 0.06, "Vzz_axis": "at 65° to its shortest bond (to C)", "isotope": "49Ti", "quadrupole_coupling_size_MHz": 9.09, "highest_NQR_line_MHz": 1.95}, "Ta": {"Vzz_1e21_V_per_m2": 10.3, "asymmetry": 0.36, "isotope": "181Ta", "quadrupole_coupling_size_MHz": 788, "highest_NQR_line_MHz": 167}, "C": {"Vzz_1e21_V_per_m2": -0.37, "asymmetry": 0.94}}}, "structure": {"cell": {"a": 11.559, "b": 3.117, "c": 5.265, "beta": 122.07}, "sites": [["Ti", "4i", 0.1285, 0, 0.4422], ["Ta", "4i", 0.3768, 0, 0.0647], ["C", "4i", 0.2485, 0, 0.2478]], "relaxed_in": "r²SCAN", "starting_structure": "a calculated one from the Alexandria database"}, "ground_state": {"method": "r²SCAN", "program": "dft", "energy_above_hull_meV_per_atom": 44, "magnetic_order": "none"}, "notes_on_the_results": {"notes": ["At Ta and C, a coarser mesh of k-points may change the gradient by up to a quarter, or by 0.04 × 10²¹ V/m² where it is small.", "Where the asymmetry is near 1, Vzz's sign and axis say little."]}, "run_times": {"this_property": ["r²SCAN single point with electric field gradients, 2 runs (6 atoms): 8 s (2,560 k-points) and 17 s (5,184 k-points) on 16 vCPUs (AMD EPYC)."]}}